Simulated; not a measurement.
{"formula": "Rb2NaHoF6", "space_group": "I4/m", "property": "lattice thermal conductivity", "of": {"temperature_K": 600}, "method": {"name": "the phonons' Boltzmann equation with three-phonon, four-phonon and isotope scattering, and wave-like tunnelling between branches, on forces from r²SCAN", "program": "Our DFT code, phono3py 4.13 and FourPhonon 1.3, with our own scripts for the force constants", "known_error": "In our tests near 300 K, some in PBEsol, crystals that were too anharmonic for this method or had imaginary modes came out at 0.3 to 4 times the measured value."}, "notes": ["The crystal is taken as perfectly ordered, and any mixing of its elements on one kind of site, as in a solid solution, would usually lower the conductivity, and greatly if their masses differ widely.", "An element's sites are numbered in the order in which the structure lists them.", "Wavevectors q are in the reciprocal axes of the conventional cell.", "Our tests of these vibrations against measurement had no crystal with a partly filled 4f shell in the core.", "The remaining notes are on the crystal's structure and ground state.", "Ho is calculated as trivalent, with its 4f electrons held in the core, so their moment and levels are left out. Its PAW file is pslibrary's, regenerated with an added f projector that was set by agreement with VASP.", "The gap in r²SCAN is usually too narrow, but the 4f levels that are left out, above all Pr's and Tb's, can really lie inside a wide gap, and make the real one narrower still."], "caution": "Some of these results are doubtful; see the notes after them.", "values": {"conductivity_W_per_m_K": null}, "structure": {"cell": {"a": 6.21, "c": 8.842}, "sites": [["Rb", "4d", 0, 0.5, 0.25], ["Na", "2a", 0, 0, 0], ["Ho", "2b", 0, 0, 0.5], ["F", "4e", 0, 0, 0.2569], ["F", "8h", 0.2311, 0.2824, 0]], "relaxed_in": "r²SCAN", "starting_structure": "a calculated one from the Materials Project"}, "ground_state": {"method": "r²SCAN", "program": "our DFT code", "energy_above_hull_meV_per_atom": 0, "magnetic_order_without_4f_moments": "none"}, "notes_on_the_results": {"notes": ["The conductivity isn't settled, since in displacements as large as thermal motion's at 600 K the cubic forces are 32.8% of the harmonic ones, and we trust force constants of the lattice at rest only up to 30%. The fitted force constants give no imaginary phonon.", "Its phonons' widths are on average 61.7% of their frequencies, counting none as over 100%, where we trust this perturbation theory only up to 8%. Without four-phonon scattering, whose calculated rates are unsure once they are so high, the mean width would be 23.4%. The solution itself came to 0.42 W/(m K), as a mean over directions. That and the figures below may be far off, and count as no values. In our tests, crystals that were too anharmonic mostly came out at 0.4 to 0.9 times their measured conductivities, but CuI at 4 times. The force constants were fitted to the forces in 128 randomly displaced supercells, with Born charges found by perturbation theory in our DFT code with r²SCAN.", "By direction, the solution came to 0.42 W/(m K) in the plane of a and b, and 0.43 along c.", "The heat capacity is 2.37 MJ/(m³ K). In displacements as large as classical thermal motion's, the cubic forces are 33% of the harmonic ones. The strongest bonds set that figure, which says little of a loosely held atom. Over all the modes, most of which carry little heat, the phonons' widths are on average 61.7% of their frequencies, and would be 23.4% without four-phonon scattering. Four-phonon collisions make 60% of the scattering of those that carry the heat.", "Half of the heat is carried by phonons below 81 cm⁻¹, and nine tenths below 252, in a spectrum that reaches 504 and whose widest gap runs from 273 to 393. Half is carried by free paths of over 0.13 nm, in modes that hold 7.8% of the heat capacity. Half is carried by phonons that are faster than 1.4 km/s, and half by those that live longer than 0.10 ps. These medians follow whichever modes still carry the heat, so more scattering can raise them.", "By frequency, in steps of 50 cm⁻¹ from zero, the shares of the heat are 38, 17, 4, 12, 18, 4, 0 and 1%, with 5% above 400. By branch, counted from the lowest at each wavevector, the first 6 carry 13, 22, 4, 4, 2 and 2%, and the other 24 together 53%.", "These are the 8 modes with the largest shares of the heat on this mesh of 810 wavevectors, each with its number of equivalent wavevectors, its frequency, speed and lifetime, and their joint share: branch 2 at q = (1/9, 0, 0), ×4, 14 cm⁻¹, 2.3 km/s, 2.0 ps, 3.8%; branch 1 at q = (1/9, 0, 1/5), ×8, 19 cm⁻¹, 1.9 km/s, 0.78 ps, 2.0%; branch 2 at q = (1/9, 1/9, 0), ×4, 17 cm⁻¹, 1.9 km/s, 1.5 ps, 1.8%; branch 2 at q = (1/9, 0, 1/5), ×8, 20 cm⁻¹, 2.0 km/s, 0.50 ps, 1.5%; branch 1 at q = (1/9, 1/9, 1/5), ×8, 22 cm⁻¹, 1.9 km/s, 0.55 ps, 1.2%; branch 2 at q = (1/9, 1/9, 1/5), ×8, 25 cm⁻¹, 2.0 km/s, 0.49 ps, 1.2%; branch 4 at q = (1/9, 1/9, 0), ×4, 33 cm⁻¹, 3.6 km/s, 0.24 ps, 1.0%; branch 1 at q = (0, 0, 1/5), ×2, 14 cm⁻¹, 1.9 km/s, 1.1 ps, 0.9%. The modes nearest Γ also stand for the longer waves that the mesh misses, so their shares, and those of the lowest frequencies, depend on the mesh. The four-phonon rates are sampled at random, so the lifetime and share of a mode that is scattered mostly that way can be far off.", "It would be 29% higher without four-phonon scattering, the same with one isotope of each element, and the same by relaxation times, which treat every collision as resisting the flow. Tunnelling between modes gives 87% of it, or 0.37 W/(m K), which is left out of the shares of the heat above. In grains of 100 nm, whose walls scatter every phonon, it is 0.42 W/(m K), or 100% as much. Of the heat in those grains, tunnelling aside, half is carried below 82 cm⁻¹ and nine tenths below 252, and the lowest three branches carry 39%. With the bulk crystal's tunnelling, the conductivity within such a grain is 0.42 W/(m K) along a, 0.42 along b and 0.43 along c. Tunnelling isn't calculated again for the mean values without four-phonon scattering, with one isotope of each element and in grains, but is held at 0.37 W/(m K).", "By the fitted force constants, the lowest optical mode at Γ is 26 cm⁻¹, with 97% of its kinetic energy on F (52% on F1 and 45% on F2); and the lowest mode of the waves that double the cell, at q = (1/2, 1/2, 0), is 22 cm⁻¹, with 84% of its kinetic energy on F (43% on F1 and 42% on F2) and 16% on Rb. Under 40 cm⁻¹ the fit can be off by tens of cm⁻¹, and can hide a weak instability.", "At 600 K its phonons are strongly damped. Heat then also shifts their frequencies, which is left out, and can change the value by a third or more. The 4f levels of Ho, which scatter phonons and hold heat in a real crystal, are left out.", "In its harmonic spectrum, by frozen waves, a mode at Γ or on the zone's boundary is too soft, beside the calculation's noise, to be sure of its frequency or that it's real."]}, "run_times": {"this_property": ["Drawing of randomly displaced supercells: 2 s on 4 vCPUs (AMD EPYC).", "Our DFT code, r²SCAN single point, 116 runs: from 8 s (30 atoms, 4 k-points) to 27 s (40 atoms, 2×2×2 k-mesh) on 4 vCPUs (AMD EPYC), summing to 34 min.", "Our DFT code, r²SCAN single point, 16 runs (50 atoms): from 10 s (2×2×2 k-mesh) to 20 s (9 k-points) on 16 vCPUs (AMD EPYC), summing to 3.8 min.", "Our DFT code, r²SCAN DFPT permittivity and Born charges with their ground state (10 atoms, 4×4×4 k-mesh): 36 s on 16 vCPUs (AMD EPYC).", "phono3py and FourPhonon, phonon Boltzmann transport with three-phonon scattering and randomly sampled four-phonon processes, after a fit of force constants to given forces (10 atoms, 810 three-phonon q-points): 2.4 min on 16 vCPUs (AMD EPYC).", "Together these used 4.1 vCPU-hours."]}}